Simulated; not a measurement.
{"formula": "BaMgBiF", "space_group": "P4/nmm", "property": "point defect", "of": {"defect": "Al on Mg's site"}, "method": {"name": "r²SCAN+rVV10 supercell at one k-point, searched from several starting structures in PBEsol, relaxed in VASP, given its energies by single points in our DFT code, corrected for its size, and set against HSE06's band edges", "program": "VASP 6.6.1 for the supercells' structures, with our DFT code for their energies, our DFT code for the band edges and the permittivity, and pydefect 0.10.1 for the correction", "known_error": "Twenty donors' levels were 0.15 eV from measured ones on average, but the seven deeper than 0.1 eV were 0.4 off and the worst 1.4; formation energies were 0.5 eV off for Schottky and Frenkel pairs, nearly all in halides, and a like calculation of neutral oxygen vacancies was 0.8 eV off. All those tests but the oxygen vacancies' had VASP's energies for the supercells, and not our DFT code's. The cells weren't relaxed again in our DFT code, which would usually change the energies only slightly."}, "notes": ["Charges from +1 to −1 were calculated, in a supercell of 48 atoms whose images lie 10.4 Å apart. There, at one mean-value k-point, away from Γ, VASP relaxed eleven defect structures with PBEsol, and then, with r²SCAN+rVV10, the best at each charge that the defect held. A relaxation stops, often at its first step in the second functional, once it is predicted to gain under 4 meV more in the first or 8 meV in the second, and that gain is counted. One that runs out of steps may have up to 50 meV left. The size correction (after Kumagai and Oba) uses a static permittivity of 14.4 to 15.7 by axis.", "Only the nearest neighbours are listed, so longer bonds may be left out.", "The remaining notes are on the crystal's structure and ground state.", "Without spin–orbit coupling, the gap in r²SCAN+rVV10 of a compound of Pb, Bi or Po can be far wider than the real one, as it is in PbTe and Bi₂Te₃.", "With spin–orbit coupling a gap in r²SCAN+rVV10 is usually too narrow, so it needn't be nearer the real one than the gap without."], "caution": "Some of these results are doubtful; see the notes after them.", "structure": {"origin_choice": 2, "cell": {"a": 4.656, "c": 9.748}, "sites": [["Ba", "2c", 0.25, 0.25, 0.3655], ["Mg", "2a", 0.75, 0.25, 0], ["Bi", "2c", 0.25, 0.25, 0.8156], ["F", "2b", 0.75, 0.25, 0.5]], "relaxed_in": "r²SCAN+rVV10", "starting_structure": "a calculated one, made by putting other elements into a structure from the Materials Project or the Crystallography Open Database and relaxing it with the learned potential PET-OMat"}, "values": {"host_band_gap_eV": 1.5, "stable_charges": [1, 0], "transition_levels": [{"charges": "+1/0", "above_valence_band_eV": 1.48, "below_conduction_band_eV": 0.02, "kind": "shallow donor"}], "formation_energy_with_fermi_level_at_valence_band_top_eV": {"+1": -0.56, "0": 0.92}, "formation_energy_with_fermi_level_in_mid_gap_eV": 0.19, "growth_for_these_energies": {"favours_the_defect": "most", "chemical_potentials_from_elements_at_0_K_eV": {"Al": 0.0, "Mg": -0.77}, "in_equilibrium_with": ["elemental Al", "solid MgF₂ from the Materials Project", "solid Ba₃AlBi₃ (structure by analogy)"]}}, "ground_state": {"method": "r²SCAN+rVV10", "program": "our DFT code", "energy_above_hull_meV_per_atom": 0, "magnetic_order": "none"}, "notes_on_the_results": {"notes": ["Aligned by the mean electrostatic potential, HSE06's valence-band top lies 0.17 eV below r²SCAN+rVV10's, and its conduction-band bottom 0.04 eV above r²SCAN+rVV10's, whose gap is 1.29 eV with the supercell's settings. These values leave out spin–orbit coupling, which narrows the ground state's gap by 0.56 eV. Unless it is said below, a deep level stays put while those edges move, so its depth changes by that edge's shift.", "The formation energies and levels are from single points in our DFT code with r²SCAN+rVV10, at the same k-point, on the structures that VASP relaxed: the perfect cell's and the defect's at charges of +1 and −1. The elements' energies are our DFT code's too, as the chemical potentials are. The structures, the spins, the orbitals that decide which states count and the band masses are VASP's. So are r²SCAN's own gap and band edges above.", "The level (+1/0) is shallow: no deeper state of its electron was found by a search that began in PBEsol, and a hydrogen-like model with a calculated band mass of 0.35 free-electron masses binds it by roughly 0.022 eV.", "At a charge of +1, it has 4 Bi at 2.84 Å and 4 Mg at 3.33 Å, where Mg had 4 Bi at 2.94 Å and 4 Mg at 3.29 Å.", "With the Fermi level at the valence-band top, the formation energy is 2.86 eV at a charge of −1. By these runs that charge is never stable, and in a larger cell the defect may not keep it.", "F₂ is taken as no richer than at 1000 K and 1 bar, and all else is at 0 K. With the Fermi level less than 0.56 eV above the valence-band top its energy is below zero, so it would form until it had pushed the Fermi level back."]}, "run_times": {"this_property": ["Our DFT code, r²SCAN single point, 2 runs (8 atoms): 9 s (75 k-points) and 16 s (192 k-points) on 4 vCPUs (AMD EPYC).", "Our DFT code, r²SCAN single point with band energies, 2 runs (8 atoms, 75 k-points): 7 s (bands at 3 k-points) and 25 s (bands at 58 k-points) on 4 vCPUs (AMD EPYC).", "Our DFT code, HSE06 single point (8 atoms, 64 k-points): 24 s on 16 vCPUs (AMD EPYC).", "Our DFT code, r²SCAN single point with band energies (8 atoms, 147 k-points, bands at 4 k-points): 11 s on 4 vCPUs (AMD EPYC).", "Our DFT code, r²SCAN DFPT Γ-point phonons, permittivity and Born charges with their ground state (8 atoms, 100 k-points, 500-point k-mesh for the density and further k-points of its own for the field's response): 59 s on 16 vCPUs (AMD EPYC).", "pydefect, finite-size charge corrections, 10 runs: 2 s each on 4 vCPUs (Intel Xeon), summing to 20 s.", "Our DFT code, r²SCAN+rVV10 single point, 3 runs (48 atoms, 1 k-point): from 19 s (charged cell) to 23 s on 4 vCPUs (Intel Xeon), summing to 61 s.", "Our DFT code, r²SCAN+rVV10 single point with band energies (8 atoms, 147 k-points, bands at 4 k-points): 8 s on 4 vCPUs (Intel Xeon).", "Its runs, timed or not, include those on the perfect crystal, and any on an element, but not those behind its hull of competing phases."]}}